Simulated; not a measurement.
{"material": "amorphous SiO₂/largely crystalline HfO₂ with an oxide layer of 75% Eu and 25% Ga", "family": "dipole layers between amorphous silica and largely crystalline hafnia", "design": {"dopant": "Ga", "codopant": "Eu", "share": 75}, "added_cations_1e14_per_cm2": {"Eu": 5.44, "Ga": 1.81}, "method": "Learned potentials made this structure. NEP89 quenched the two films, and PET-MAD relaxed them, and then, with every mass set to 25 u, melted the middle of the stack at 5000 K, held it at 3200 K for 4.5 ps, cooled it to 1400 K in 9 ps and then to 100 K, and relaxed it. r²SCAN in VASP at 420 eV (PAW, Γ point, dipole correction) then relaxed it for up to 12 steps, towards 0.12 eV/Å. Atoms tagged 0 stayed where the potentials put them, and those tagged 2 moved as one body. A threshold shift is the vacuum step of a blank, which is the same stack with a layer of HfO₂, less this stack's. The learned potential is poor for open 4f shells, so it melted Y in place of Eu, and only the DFT relaxation tells the two apart. There Eu is trivalent, with its 4f electrons held in the core, so their levels are left out of the gap. Our DFT code has no PAW file of Eu, Gd or Yb with 4f in the core, so VASP calculated these cells. The undoped ones are our DFT code's.", "check_against_measurements": "This method missed its check: for six elements, differences between mean shifts were 0.32 V off, where 0.25 was allowed and predicting no change gives 0.44. That supports a large change's direction, and not its size. The other quantities are unchecked. No measured shift was compared for Eu. No measured shift was compared for Ga.", "limits": "There is no silicon channel, gate metal or fixed charge, and the layer was put at the interface by hand. The potentials have no explicit long-range electrostatics. PET-MAD's energies favour large dipoles more than r²SCAN's do, so it probably exaggerates differences between layers. The slab's free faces can set its gap. The melt's height is fixed by an assumed volume for each oxide, which the added thickness mostly repeats.", "note": "This is one small glass. Its step scatters from glass to glass by 0.6 to 1.2 V, depending on the layer, so only the mean of many is a prediction. A state's shares are of its weight inside VASP's PAW spheres, and another division would give other shares.", "zero_of_the_shifts": "The blank only adds HfO₂ to HfO₂, which should shift nothing, yet its vacuum step lies 0.26 ± 0.05 V from that of the stack with no layer, for an unknown cause. So the zero of these shifts is unsure by about that much, and those from the blank were mostly more negative than the measured ones.", "threshold_shift_of_all_cells_V": {"mean": -0.338, "standard_error": 0.074, "cells": 128, "mean_from_the_stack_with_no_layer": -0.073}, "r2SCAN": {"vacuum_step_hafnia_less_silica_eV": -1.263, "slab_gap_eV": 3.993, "highest_filled_state_shares": {"O": 0.98, "Si": 0.02, "Hf": 0.0, "Eu": 0.0, "Ga": 0.0}, "lowest_empty_state_shares": {"O": 0.21, "Si": 0.01, "Hf": 0.28, "Eu": 0.47, "Ga": 0.03}, "threshold_shift_V": -0.381, "largest_force_left_eV_per_angstrom": 0.319, "dopants": {"Eu": {"effective_coordination_number": 5.34, "oxygen_bond_angstrom": 2.306, "share_of_its_oxygens_on_Si": 0.4, "share_of_its_oxygens_on_Hf": 0.64}, "Ga": {"effective_coordination_number": 4.3, "oxygen_bond_angstrom": 1.901, "share_of_its_oxygens_on_Si": 0.38, "share_of_its_oxygens_on_Hf": 0.5}}, "Si_O_Si_bridges": 41, "oxygens_on_one_Si": 13, "O_O_bonds": 0}, "structure_from_the_learned_potentials": {"cell_angstrom": [10.5, 10.5, 29.0], "elements": "O Si Si O O Si Si O O Si O O Si O O O O O Si O O O O O O O O O Si O O Si O O O Si Si O O O Si O O O Si O O Si O O Si Si Si O Si O O O O Si O O Si Si Si O Si Si O O O O O O Hf O Hf Hf O O O O Hf Hf O Hf O O O O O O Hf Hf O O Hf Hf O O Hf O O Hf Hf O O O O Hf Hf O O Hf O O Hf O O O O O Hf O O Hf O Hf O Hf O O O O Hf O O O Hf O O O O Hf O O O Eu O O O O Eu Ga O Eu Eu O Eu Eu Ga O O O", "tags": "01110100000101101000111101010101000000001111011110100011100101011101100111221122212122111222121122112212222111121121112212121211122222121122112111111111111111111111", "positions_angstrom": [[0.079, 10.281, 7.73], [6.162, 4.266, 13.179], [8.284, 6.128, 12.233], [0.889, 3.596, 9.854], [1.404, 2.57, 7.526], [6.777, 3.739, 9.018], [5.028, 10.358, 7.094], [2.867, 2.865, 5.416], [10.083, 4.404, 7.75], [9.795, 4.608, 6.138], [2.537, 8.238, 8.499], [5.492, 5.383, 14.209], [1.362, 2.436, 5.905], [6.575, 9.727, 10.93], [4.543, 0.836, 11.017], [9.0, 10.304, 5.571], [8.165, 7.626, 11.584], [5.268, 10.115, 8.674], [1.043, 3.939, 8.326], [8.203, 4.44, 5.787], [8.501, 9.13, 9.284], [4.386, 6.619, 12.094], [1.183, 1.823, 11.721], [9.712, 0.822, 10.194], [4.459, 1.349, 6.791], [0.196, 10.124, 12.582], [0.972, 0.906, 5.514], [4.097, 8.691, 10.636], [0.024, 10.211, 6.093], [3.944, 9.189, 17.885], [4.045, 9.175, 6.561], [4.739, 2.46, 11.07], [6.815, 3.069, 7.57], [0.403, 8.743, 5.572], [2.076, 5.134, 7.931], [9.358, 0.05, 8.782], [3.682, 5.298, 8.153], [0.218, 3.483, 5.378], [10.279, 6.094, 5.689], [7.656, 1.917, 5.452], [4.726, 7.06, 10.59], [9.592, 5.414, 11.586], [0.86, 2.981, 15.456], [3.291, 3.091, 10.767], [0.621, 7.326, 6.312], [4.11, 5.781, 9.684], [5.266, 3.12, 12.458], [5.102, 9.978, 10.293], [6.208, 7.422, 9.955], [2.228, 7.192, 6.101], [0.652, 5.86, 11.582], [4.264, 2.882, 6.262], [7.805, 0.562, 6.316], [8.265, 0.832, 7.861], [10.252, 0.963, 11.794], [5.805, 2.83, 9.904], [7.537, 4.989, 9.384], [6.435, 10.212, 6.312], [4.238, 3.925, 7.52], [2.145, 2.315, 16.236], [4.31, 6.599, 7.4], [0.777, 8.959, 10.193], [3.308, 7.849, 7.11], [1.73, 3.216, 11.17], [1.115, 7.798, 9.186], [9.27, 1.78, 12.79], [7.058, 3.302, 6.0], [7.456, 8.457, 10.364], [0.82, 6.953, 12.77], [5.545, 3.432, 5.383], [0.199, 7.421, 7.896], [7.19, 3.591, 14.283], [1.464, 7.196, 19.383], [10.162, 7.593, 15.937], [4.341, 3.802, 22.096], [0.459, 3.805, 23.571], [7.796, 8.986, 19.54], [5.561, 7.291, 17.437], [5.756, 5.557, 21.613], [3.227, 5.552, 21.808], [2.901, 0.301, 23.619], [6.795, 0.286, 19.811], [7.005, 2.051, 23.197], [2.716, 5.618, 19.713], [8.478, 5.552, 21.809], [7.006, 9.051, 23.197], [1.484, 0.307, 19.577], [1.172, 5.732, 17.064], [6.182, 5.115, 17.087], [8.15, 7.3, 23.62], [5.71, 3.805, 23.569], [5.754, 2.055, 21.611], [5.095, 3.667, 18.2], [1.756, 9.05, 23.198], [6.367, 1.991, 17.942], [4.019, 3.812, 19.994], [1.755, 5.551, 23.199], [4.342, 7.302, 22.098], [9.14, 8.983, 17.981], [1.25, 9.116, 17.694], [1.755, 2.051, 23.197], [0.46, 0.305, 23.57], [1.326, 1.966, 17.71], [9.593, 3.802, 22.097], [9.592, 7.304, 22.097], [0.459, 7.306, 23.573], [0.505, 2.056, 21.613], [1.547, 3.936, 19.409], [9.153, 2.051, 18.011], [10.486, 7.309, 18.001], [7.952, 5.569, 19.693], [3.228, 9.051, 21.809], [3.922, 1.899, 18.282], [7.383, 5.329, 15.451], [8.151, 0.301, 23.619], [6.51, 9.254, 17.746], [10.378, 0.33, 18.11], [3.872, 7.371, 20.043], [2.9, 7.299, 23.621], [3.227, 2.054, 21.808], [9.195, 7.384, 20.016], [8.477, 9.053, 21.809], [5.279, 0.301, 18.479], [2.901, 3.801, 23.622], [3.91, 5.569, 18.083], [9.591, 0.303, 22.095], [9.267, 0.252, 19.874], [7.834, 2.126, 19.5], [6.712, 3.946, 19.459], [4.341, 0.303, 22.096], [5.709, 0.306, 23.569], [0.506, 5.556, 21.614], [8.478, 2.053, 21.807], [5.709, 7.305, 23.572], [2.619, 9.023, 19.476], [0.506, 9.055, 21.613], [4.0, 0.133, 20.043], [3.104, 8.471, 13.926], [7.006, 5.551, 23.198], [5.756, 9.055, 21.614], [6.725, 7.151, 19.208], [9.178, 3.806, 19.987], [8.151, 3.801, 23.621], [2.453, 2.097, 19.611], [8.531, 6.282, 13.865], [7.006, 5.126, 12.077], [9.564, 0.344, 16.044], [8.545, 8.935, 15.835], [9.127, 5.748, 18.098], [2.708, 0.887, 15.744], [4.057, 7.169, 16.053], [6.97, 7.32, 16.0], [2.742, 9.223, 15.941], [2.968, 5.448, 16.384], [1.472, 4.526, 12.104], [0.3, 5.838, 14.764], [10.391, 3.902, 17.846], [1.221, 6.454, 10.182], [1.785, 8.85, 12.101], [9.298, 2.29, 14.835], [3.908, 6.725, 13.911], [2.514, 5.677, 14.61], [3.249, 3.545, 16.501], [9.18, 4.422, 15.788]]}, "structure_after_r2SCAN": {"cell_angstrom": [10.5, 10.5, 29.0], "elements": "O Si Si O O Si Si O O Si O O Si O O O O O Si O O O O O O O O O Si O O Si O O O Si Si O O O Si O O O Si O O Si O O Si Si Si O Si O O O O Si O O Si Si Si O Si Si O O O O O O Hf O Hf Hf O O O O Hf Hf O Hf O O O O O O Hf Hf O O Hf Hf O O Hf O O Hf Hf O O O O Hf Hf O O Hf O O Hf O O O O O Hf O O Hf O Hf O Hf O O O O Hf O O O Hf O O O O Hf O O O Eu O O O O Eu Ga O Eu Eu O Eu Eu Ga O O O", "tags": "01110100000101101000111101010101000000001111011110100011100101011101100111221122212122111222121122112212222111121121112212121211122222121122112111111111111111111111", "positions_angstrom": [[0.079, 10.281, 7.73], [6.483, 4.143, 13.181], [8.443, 6.075, 11.993], [1.013, 3.536, 9.856], [1.404, 2.57, 7.526], [6.674, 3.778, 8.993], [5.028, 10.358, 7.094], [2.867, 2.865, 5.416], [10.083, 4.404, 7.75], [9.795, 4.608, 6.138], [2.537, 8.238, 8.499], [5.955, 5.398, 14.122], [1.362, 2.436, 5.905], [6.624, 9.684, 10.894], [4.606, 0.797, 11.06], [9.0, 10.304, 5.571], [8.107, 7.544, 11.381], [5.268, 10.115, 8.674], [1.043, 3.939, 8.326], [8.203, 4.44, 5.787], [8.534, 9.134, 9.189], [5.034, 6.636, 11.954], [1.178, 1.672, 11.715], [9.699, 0.802, 10.187], [4.459, 1.349, 6.791], [-0.107, 10.036, 12.629], [0.972, 0.906, 5.514], [4.146, 8.648, 10.578], [0.024, 10.211, 6.093], [4.468, 9.365, 17.429], [4.045, 9.175, 6.561], [4.814, 2.424, 11.173], [6.815, 3.069, 7.57], [0.403, 8.743, 5.572], [2.076, 5.134, 7.931], [9.358, 0.05, 8.782], [3.682, 5.298, 8.153], [0.218, 3.483, 5.378], [10.279, 6.094, 5.689], [7.656, 1.917, 5.452], [4.88, 7.07, 10.424], [9.729, 5.522, 11.187], [1.333, 3.198, 15.04], [3.33, 3.034, 11.036], [0.621, 7.326, 6.312], [4.141, 5.764, 9.675], [5.488, 3.025, 12.523], [5.141, 9.955, 10.284], [6.232, 7.525, 9.608], [2.228, 7.192, 6.101], [0.779, 5.873, 11.399], [4.264, 2.882, 6.262], [7.805, 0.562, 6.316], [8.265, 0.832, 7.861], [10.149, 0.933, 11.784], [5.753, 2.846, 9.912], [7.344, 5.097, 9.306], [6.435, 10.212, 6.312], [4.238, 3.925, 7.52], [2.645, 2.455, 15.725], [4.31, 6.599, 7.4], [0.696, 8.904, 10.155], [3.308, 7.849, 7.11], [1.735, 3.114, 11.233], [1.134, 7.776, 9.152], [9.23, 1.896, 12.664], [7.058, 3.302, 6.0], [7.467, 8.445, 10.198], [1.034, 6.997, 12.532], [5.545, 3.432, 5.383], [0.199, 7.421, 7.896], [7.5, 3.527, 14.315], [2.024, 7.343, 18.93], [10.944, 7.648, 15.456], [4.893, 3.94, 21.532], [1.012, 3.943, 23.007], [8.384, 9.134, 18.981], [6.144, 7.51, 17.02], [6.309, 5.695, 21.05], [3.779, 5.69, 21.244], [3.453, 0.439, 23.055], [7.378, 0.447, 19.312], [7.557, 2.189, 22.633], [3.256, 5.756, 19.165], [9.03, 5.69, 21.245], [7.558, 9.189, 22.633], [2.055, 0.423, 19.094], [1.787, 5.816, 16.752], [6.855, 5.368, 16.905], [8.702, 7.439, 23.056], [6.262, 3.943, 23.005], [6.306, 2.193, 21.047], [5.696, 3.802, 17.767], [2.308, 9.188, 22.634], [6.957, 2.13, 17.42], [4.632, 3.979, 19.468], [2.308, 5.689, 22.635], [4.895, 7.44, 21.534], [9.669, 9.085, 17.395], [1.78, 9.224, 17.29], [2.308, 2.189, 22.633], [1.012, 0.443, 23.006], [1.91, 2.035, 17.212], [10.145, 3.94, 21.533], [10.144, 7.442, 21.533], [1.011, 7.445, 23.009], [1.057, 2.194, 21.049], [2.183, 4.012, 18.986], [9.678, 2.112, 17.395], [11.019, 7.453, 17.553], [8.439, 5.699, 19.131], [3.78, 9.189, 21.245], [4.523, 2.047, 17.776], [7.873, 5.482, 15.18], [8.703, 0.439, 23.055], [6.999, 9.385, 17.368], [10.938, 0.382, 17.587], [4.452, 7.492, 19.488], [3.453, 7.437, 23.057], [3.779, 2.192, 21.244], [9.777, 7.532, 19.47], [9.03, 9.191, 21.245], [5.854, 0.458, 18.003], [3.454, 3.939, 23.058], [4.493, 5.691, 17.566], [10.144, 0.441, 21.532], [9.835, 0.383, 19.331], [8.415, 2.225, 18.962], [7.295, 4.0, 19.032], [4.893, 0.441, 21.532], [6.261, 0.444, 23.005], [1.059, 5.695, 21.05], [9.03, 2.191, 21.243], [6.261, 7.443, 23.008], [3.161, 9.148, 19.012], [1.058, 9.193, 21.049], [4.542, 0.312, 19.525], [3.399, 8.554, 13.508], [7.558, 5.689, 22.634], [6.308, 9.193, 21.05], [7.304, 7.331, 18.781], [9.743, 3.918, 19.437], [8.704, 3.939, 23.057], [3.05, 2.162, 19.096], [8.9, 6.358, 13.556], [7.346, 4.875, 12.002], [10.349, 0.324, 15.586], [9.372, 8.926, 14.875], [9.661, 5.91, 17.596], [3.176, 1.072, 15.103], [4.71, 7.411, 15.558], [7.612, 7.506, 15.649], [3.238, 9.411, 15.527], [3.538, 5.505, 15.968], [1.39, 4.474, 12.114], [0.883, 5.646, 14.411], [10.97, 4.01, 17.477], [1.43, 6.409, 10.041], [1.833, 9.062, 12.002], [9.566, 2.339, 14.778], [4.435, 6.926, 13.665], [3.096, 5.748, 14.218], [3.79, 3.625, 16.007], [9.634, 4.515, 15.457]]}, "run_times": ["melt and quench of 2 cells with the learned potential PET-MAD, 64 runs (164 atoms): 2,820 to 4,438 s each on 4 vCPUs (AMD EPYC, Intel Xeon).", "r²SCAN relaxation in VASP, 128 runs (164 atoms): 998 to 4,667 s each on 16 vCPUs (AMD EPYC, Intel Xeon).", "HSE06 single point in VASP, 4 runs (164 atoms): 1,735 to 1,908 s each on 16 vCPUs (AMD EPYC, Intel Xeon)."]}